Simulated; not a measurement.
{"formula": "K3Mo2O7Br", "space_group": "P6_3/mmc", "property": "relaxed structure and formation energy", "method": {"name": "r²SCAN", "program": "dft", "known_error": "On oxides and halides in our tests, it missed measured formation enthalpies by 0.07 eV per atom and volumes by 1% on average. Its competing phases and elements may have used one too. Put on one zero, their energies agreed within 0.13 meV per atom in nine of ten, but about one magnetic run in fifty ended in another state."}, "notes": ["A learned potential took the relaxation's first steps, and DFT finished it. No distortion of lower symmetry was looked for, except any that an order of spins or orbitals brings, so the crystal may be unstable against one.", "The hull is built from a list of measured and predicted phases of these elements, in the same method. Most of those were relaxed by a learned potential and then loosely by DFT, which in a few left the potential's cell as it was.", "In our tests the cohesive energies of 22 transition metals missed by 0.4 eV per atom on average, and a compound carries its elements' errors in proportion.", "A label such as K1 counts that element's sites, in the structure's order.", "The formation energy is relative to bcc K, bcc Mo, O₂ molecules and solid Br₂.", "Our list of phases has no other structure of this formula, so none was compared.", "In a wide-gap oxide of Ti, V, Nb, Ta, Mo or W, the gap in r²SCAN is typically 0 to 15% below the measured edge of absorption, by our tests."], "values": {"formation_energy_eV_per_atom": -2.198, "energy_above_hull_meV_per_atom": 12, "cohesive_energy_eV_per_atom": 4.89, "band_gap_eV": 3.5, "gap_is_direct": true, "least_direct_gap_eV": 3.5, "density_g_per_cm3": 3.42, "volume_Å3_per_atom": 18.72, "magnetic_order": "none", "dimensions_of_bonding": 3, "is_polar": false, "nearest_neighbours_Å": {"Mo–O": 1.74, "K–O": 2.76, "K–Br": 3.27}, "neighbours": {"K1": "9 O (6 at 3.08 and 3 at 3.46 Å) and 3 Br at 3.46 Å", "K2": "9 O (3 at 2.76 and 6 at 3.10 Å) and 1 Br at 3.27 Å", "Mo": "4 O (3 at 1.74 and 1 at 1.88 Å) [MoO₄ tetrahedron]", "O1": "2 Mo at 1.88 Å (180° apart) and 3 K at 3.46 Å", "O2": "1 Mo at 1.74 Å and 4 K (1 at 2.76, 1 at 3.08 and 2 at 3.10 Å)", "Br": "5 K (2 at 3.27 and 3 at 3.46 Å)"}, "shortest_distances_of_other_pairs_Å": {"K–K": 3.69, "K–Mo": 3.73, "Mo–Mo": 3.75}, "lowest_mixture_of_other_formulas": [{"formula": "K2Mo2O7", "space_group": "P-1", "share_of_atoms": 0.846, "formation_energy_eV_per_atom": -2.25, "structure_is_from": "the Materials Project"}, {"formula": "KBr", "space_group": "Fm-3m", "share_of_atoms": 0.154, "formation_energy_eV_per_atom": -1.988, "structure_is_from": "the Materials Project"}], "energy_above_that_mixture_meV_per_atom": 12}, "structure": {"cell": {"a": 5.997, "c": 15.626}, "sites": [["K", "2c", "1/3", "2/3", 0.25], ["K", "4f", "1/3", "2/3", 0.5409], ["Mo", "4e", 0, 0, 0.13], ["O", "2b", 0, 0, 0.25], ["O", "12k", 0.157, 0.314, 0.0917], ["Br", "2d", "1/3", "2/3", 0.75]], "relaxed_in": "r²SCAN", "before_relaxation": {"source": "a calculated one from the Materials Project", "space_group": "P6_3/mmc", "cell": {"a": 6.156, "c": 15.934}, "sites": [["K", "2c", "1/3", "2/3", 0.25], ["K", "4f", "1/3", "2/3", 0.5415], ["Mo", "4e", 0, 0, 0.1304], ["O", "2b", 0, 0, 0.25], ["O", "12k", 0.1555, 0.311, 0.0918], ["Br", "2d", "1/3", "2/3", 0.75]]}}, "notes_on_the_results": {"notes": ["Through its 4 O, Mo shares a corner with 1 Mo (Mo–O–Mo 180°). That count leaves out K and Br.", "The relaxed crystal is itself among the listed phases, one from the Materials Project, and the Materials Project or the COD lists a sample in its space group.", "No moments survive from a start with parallel spins.", "The band gap is direct, at M."]}, "run_times": {"relaxation_and_ground_state": ["r²SCAN single point (26 atoms, 32 k-points, spin-polarised): 28 s on 4 vCPUs (AMD EPYC).", "r²SCAN single point (26 atoms, 147 k-points): 10 s on 16 vCPUs (AMD EPYC).", "r²SCAN relaxation (26 atoms, 32 k-points, 6 steps): 11 s on 16 vCPUs (AMD EPYC).", "r²SCAN single point with band energies, 2 runs (26 atoms, 32 k-points): 9 s (bands at 17 k-points) and 12 s (bands at 41 k-points) on 16 vCPUs (AMD EPYC).", "Together these used 13 vCPU-minutes."]}}